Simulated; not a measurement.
{"formula": "AgPd2Te6", "space_group": "C2/m", "property": "orbital make-up of the electronic states", "method": {"name": "r²SCAN+rVV10, with Löwdin's projections of the states", "program": "our DFT code", "known_error": "In our tests on 61 crystals, our DFT code and VASP agreed within 0.05 eV on a centre and 1 point on a share nine times in ten, but another choice of orbitals often changes a share by 10 to 60% of itself, and typically moves a centre by 0.1 eV, or by 0.3 for an early metal's d and 0.7 for a metal's p."}, "notes": ["Our DFT code projects the states on free atoms' orbitals, made orthogonal by Löwdin's method, and our own script averages over energy, so counts and shares are approximate.", "A shell's centre is the mean energy of the middle 80% of its filled states, over all its element's atoms, and its marks are the means around their 10% and 90% points. Its count includes its share of the bonds, so a formally empty shell has one too.", "Energies are from the Fermi level, and states are counted down to −12 eV, or −17 for Te 5s and Te 5p. A shell may have gaps between its marks, so its centre is a mean and needn't be a level. Weight in a distant band can pull a mark far out, and the centre too.", "Densities of states are of both spins, and are converged to about 5%, except beside narrow peaks and in dips. Those at the Fermi level are averaged over about 0.1 eV, so beside a steep edge they take in its tail.", "The rest of the states lies in shells that aren't named, such as most elements' outer s, or in no orbital, as between the atoms. Most metals' empty p shells aren't projected on, so their neighbours' counts and shares take in part of that weight.", "These states are calculated without spin–orbit coupling, which would split Te 5p."], "values": {"filled_shells": {"Ag 4d": {"electrons_per_atom": 9.8, "centre_eV": -4.66, "lower_mark_eV": -5.4, "upper_mark_eV": -3.3}, "Pd 4d": {"electrons_per_atom": 9.1, "centre_eV": -3.76, "lower_mark_eV": -5.2, "upper_mark_eV": -2.1}, "Te 5s": {"electrons_per_atom": 1.9, "centre_eV": -11.55, "lower_mark_eV": -12.7, "upper_mark_eV": -6.7}, "Te 5p": {"electrons_per_atom": 4.2, "centre_eV": -3.18, "lower_mark_eV": -5.6, "upper_mark_eV": -0.7}}, "states_at_the_fermi_level_per_eV_per_atom": 0.44, "mean_states_per_eV_per_atom_in_ranges_from_the_fermi_level": {"−1.5 to 0 eV": 0.56, "−0.3 to 0 eV": 0.47, "0 to 0.3 eV": 0.44, "0 to 1.5 eV": 0.56}, "shares_at_the_fermi_level_percent": {"Te 5p": 76, "Pd 4d": 12, "Ag 4d": 4, "Te 5s": 4, "the rest": 4}, "states_at_the_fermi_level_per_eV_per_atom_of_its_element": {"Ag 4d": 0.18, "Pd 4d": 0.24, "Te 5s": 0.025, "Te 5p": 0.51}}, "structure": {"cell": {"a": 11.33, "b": 4.198, "c": 11.783, "beta": 116.96}, "sites": [["Ag", "2a", 0, 0, 0], ["Pd", "4i", 0.3303, 0, 0.663], ["Te", "4i", 0.1067, 0, 0.4465], ["Te", "4i", 0.24, 0, 0.2297], ["Te", "4i", 0.4338, 0, 0.1311]], "relaxed_in": "r²SCAN+rVV10", "starting_structure": "a calculated one from the Alexandria database"}, "ground_state": {"method": "r²SCAN+rVV10", "program": "our DFT code", "energy_above_hull_meV_per_atom": 82, "magnetic_order": "none"}, "notes_on_the_results": {"notes": ["Within 1.5 eV of the Fermi level the density of states, per eV and atom and averaged over about 0.1 eV, is highest (0.75) at +1.40 eV. Within 1.5 eV of the Fermi level it is lowest (0.43) at +0.10 eV."]}, "run_times": {"this_property": ["Our DFT code, r²SCAN+rVV10 single point with density of states (9 atoms, 9×9×9 k-mesh, 17×17×17 k-mesh for the density of states): 87 s on 16 vCPUs (AMD EPYC)."]}}